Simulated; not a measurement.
{"formula": "C5H7NO", "space_group": "P2_1/c", "property": "Bader charges", "method": {"name": "r²SCAN+rVV10, with Bader's analysis of the density", "program": "our DFT code", "known_error": "In our tests on over 100 crystals, our DFT code's and VASP's mean charges of an element differed by 0.01 e in the median, and by about 0.3 e at most, in perchlorates, where our DFT code's match a calculation with all the electrons."}, "notes": ["Sites are numbered by element in the order of the structure's list, and are given only where an element's atoms differ by 0.05 e or more.", "A Bader charge is not an oxidation state: in a salt it's usually smaller, and in an alloy it also counts how the atoms share the space.", "Our own script averages the atoms' charges, and gives any maximum of the density on a bond between two like atoms of a non-metal or metalloid to those atoms.", "The remaining notes are on the crystal's structure and ground state.", "In a crystal of molecules, the gap in r²SCAN+rVV10 was typically 35 to 45% narrower than by G₀W₀ in our tests."], "values": {"mean_charges_e": {"C": 0.28, "H": 0.18, "O": -1.28, "N": -1.38}, "charges_of_unlike_sites_e": {"C1": 0.91, "C2": -0.04, "C3": -0.02, "C4": 0.58, "C5": -0.01, "H1": 0.05, "H2": 0.03, "H3": 0.51, "H4": 0.04, "H5": 0.06, "H6": 0.04, "H7": 0.51}, "mean_basin_volumes_Å3": {"C": 8.8, "H": 5.6, "O": 18.1, "N": 16.3}}, "structure": {"cell": {"a": 5.563, "b": 12.045, "c": 7.143, "beta": 101.18}, "sites": [["C", "4e", 0.0147, 0.1311, 0.2486], ["C", "4e", 0.0467, 0.2468, 0.2702], ["C", "4e", 0.2413, 0.0719, 0.356], ["C", "4e", 0.2768, 0.2303, 0.8765], ["C", "4e", 0.4207, 0.1652, 0.4311], ["H", "4e", 0.0883, 0.6916, 0.7892], ["H", "4e", 0.1924, 0.0224, 0.4717], ["H", "4e", 0.2735, 0.061, 0.8881], ["H", "4e", 0.3107, 0.0145, 0.2604], ["H", "4e", 0.4177, 0.6643, 0.1351], ["H", "4e", 0.4854, 0.1618, 0.5855], ["H", "4e", 0.4551, 0.6253, 0.492], ["O", "4e", 0.1685, 0.5803, 0.3407], ["N", "4e", 0.3732, 0.1319, 0.9252]], "relaxed_in": "r²SCAN+rVV10", "starting_structure": "a measured one from the Crystallography Open Database"}, "ground_state": {"method": "r²SCAN+rVV10", "program": "our DFT code", "energy_above_hull_meV_per_atom": 124, "magnetic_order": "none"}, "run_times": {"this_property": ["Our DFT code, r²SCAN+rVV10 single point with Bader charges (56 atoms, 80 k-points): 12 s on 16 vCPUs (AMD EPYC)."]}}